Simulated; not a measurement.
{"formula": "Cu3Ag", "space_group": "Pm-3m", "property": "dilute substitutional solute", "of": {"solute": "Ta"}, "method": {"name": "r²SCAN supercell, relaxed in a fixed cell and corrected for its strain", "program": "dft", "known_error": "In pure non-magnetic metals, plain r²SCAN missed 22 measured heats of solution by 0.13 eV on average and up to 0.5, 32 changes of volume by 0.6 Å³ and up to 3.8, with transition metals' the worst, and 18 bindings with a vacancy by 0.07 eV and up to 0.2, and all three heats at saturation were 0.3 to 0.7 eV too high; no compound was checked."}, "notes": ["One atom of Ta took the place of one of Ag or Cu in a supercell of 64 atoms that repeats every 10.5 Å, and the atoms were relaxed in the fixed cell. Each of two unlike sites was calculated.", "No site between the atoms was calculated. Each relaxation kept its starting symmetry, so a lower form with less would have been missed. Zero-point motion and the entropy of vibrations are left out."], "caution": "The crystal's structure or ground state is in some doubt; see the notes after the results.", "values": {"replaces": "Ag", "heat_of_solution_from_its_element_eV": 0.71, "chemical_potential_of_the_replaced_atom_for_that_heat_from_its_element_eV": 0.0, "heat_of_solution_at_saturation_eV": 0.71, "change_of_volume_Å3_per_solute_atom": 1.7}, "structure": {"cell": {"a": 3.727}, "sites": [["Cu", "3c", 0, 0.5, 0.5], ["Ag", "1a", 0, 0, 0]], "relaxed_in": "r²SCAN", "starting_structure": "an ordered model of a disordered alloy, made by putting other elements into a structure from the Materials Project or the Crystallography Open Database and relaxing it with the learned potential PET-OMat"}, "ground_state": {"method": "r²SCAN", "program": "dft", "energy_above_hull_meV_per_atom": 101, "magnetic_order": "none"}, "notes_on_the_results": {"notes": ["Its heat of solution on Ag is 0.71 eV, counted from bcc Ta (space group Im-3m). That is for the growth of the host that favours the solute most, with a chemical potential, counted from the element at 0 K, of 0.00 eV for Ag, in equilibrium with elemental Cu. It would be 1.76 eV on Cu, in the growth that favours each. None of the compounds of Ta that were calculated would form first in that growth, so the heat at saturation is the same. The higher that is, the less dissolves. The host lies 101 meV per atom above its competing phases, which set the chemical potentials. Its own atoms' are on average that much higher, and one element's may be several times that, which would shift the heats.", "Relaxing moves the nearest atoms: 12 Cu by 0.01 Å inwards on average. By the cell's stress and the host's bulk modulus, each atom of Ta would swell the crystal by 1.7 Å³, or 13% of a mean atom's volume. The Ta has next to no moment.", "The remaining notes are on the crystal's structure and ground state.", "Another structure of this formula, one from OQMD in space group P4/nmm, lies 43 meV per atom below the crystal."]}, "run_times": {"this_property": ["Choice of a supercell: 3 s on 16 vCPUs (AMD EPYC).", "r²SCAN single point, 3 runs (4 atoms, 3,456 k-points): 8 to 23 s each on 4 vCPUs (AMD EPYC), summing to 40 s.", "r²SCAN single point, 4 runs (64 atoms): from 33 s (3×3×3 k-mesh, spin-polarised) to 1.7 min (6×6×6 k-mesh) on 16 vCPUs (AMD EPYC), summing to 4.3 min.", "r²SCAN relaxation in a fixed cell, 4 runs (64 atoms, 3×3×3 k-mesh): from 18 s to 38 s (both of those: 4 steps) on 16 vCPUs (AMD EPYC), summing to 1.9 min.", "Together these used 1.7 vCPU-hours.", "Its runs, timed or not, include those on the perfect crystal, but not any shared ones behind its elements' energies and its competing phases."]}}